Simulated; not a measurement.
{"formula": "Li2ZnCoF6", "space_group": "R3", "property": "electric field gradients and quadrupole couplings", "method": {"name": "r²SCAN+U (U = 2.3 eV on Co)", "program": "dft", "known_error": "In our tests on 74 crystals, none a known magnet or with a U, 83 quadrupole couplings lay typically 10% from the measured ones, but small ones can be far off, and in four salts with nearly degenerate d orbitals Fe's Mössbauer splittings were mostly 1.6 to 3 times too large."}, "notes": ["The gradients are for atoms at rest. Vzz is the tensor's principal value of largest size. A coupling is the size of eQVzz/h, for the isotope's tabulated quadrupole moment Q (Stone, IAEA, INDC(NDS)-0833, 2021). A site's number counts its element's sites in the structure's order.", "The gradients are those of the magnetic state, whose order, uneven filling of the orbitals or slight distortion can give a site a gradient or an asymmetry that the structure's symmetry forbids. Where it makes a site's atoms differ, the largest is given. An NQR line leaves out the hyperfine field of that order, which would split it.", "The remaining notes are on the crystal's structure and ground state.", "In our tests on five chlorides and bromides, the gap in r²SCAN with a U was up to 1.5 eV too narrow. We have tested no fluoride, whose gap may be several eV too narrow.", "r²SCAN+U can choose the wrong magnetic order, or give one to a crystal that really has none."], "caution": "The crystal's structure or ground state is in some doubt; see the notes after the results.", "structure": {"cell": {"a": 5.084, "c": 13.759}, "sites": [["Li", "3a", 0, 0, 0], ["Li", "3a", 0, 0, 0.4972], ["Zn", "3a", 0, 0, 0.2065], ["Co", "3a", 0, 0, 0.706], ["F", "9b", 0.0238, 0.3624, 0.7735], ["F", "9b", 0.0229, 0.6654, 0.2737]], "relaxed_in": "r²SCAN+U (U = 2.3 eV on Co)", "starting_structure": "a calculated one from the Alexandria database"}, "values": {"sites": {"Li1": {"Vzz_1e21_V_per_m2": 0.047, "asymmetry": 0.0, "isotope": "7Li", "quadrupole_coupling_size_MHz": 0.046, "highest_NQR_line_MHz": 0.023}, "Li2": {"Vzz_1e21_V_per_m2": 0.064, "asymmetry": 0.0, "isotope": "7Li", "quadrupole_coupling_size_MHz": 0.062, "highest_NQR_line_MHz": 0.031}, "Zn": {"Vzz_1e21_V_per_m2": 0.86, "asymmetry": 0.0, "isotope": "67Zn", "quadrupole_coupling_size_MHz": 2.54, "highest_NQR_line_MHz": 0.763}, "Co": {"Vzz_1e21_V_per_m2": 9.21, "asymmetry": 0.0, "Vzz_axis": "along c", "isotope": "59Co", "quadrupole_coupling_size_MHz": 93.5, "highest_NQR_line_MHz": 20.0}, "F1": {"Vzz_1e21_V_per_m2": 6.38, "asymmetry": 0.31}, "F2": {"Vzz_1e21_V_per_m2": 6.61, "asymmetry": 0.35}}}, "ground_state": {"method": "r²SCAN+U", "program": "dft", "energy_above_hull_meV_per_atom": 13, "magnetic_order": "ferromagnetic", "kind_of_order_is_decided_in_this_method": false}, "notes_on_the_results": {"notes": ["By Löwdin's projections, Co's d orbitals hold 7.19 electrons, and dxy + dx²−y² − (dxz + dyz)/2 − dz² is +0.31, with z along the axis of Vzz. These counts move charge from anions to cations, so they compare only between sites with like neighbours, and to about 0.03 electron. A positive imbalance makes Vzz more positive, but uneven p orbitals, which aren't counted, often outweigh it.", "The remaining notes are on the crystal's structure and ground state.", "The magnetic order is undecided, since the lowest states are too close to rank with confidence.", "The electrons with a U may settle in several states, and this is the lowest that a search found in this cell."]}, "run_times": {"this_property": ["r²SCAN+U single point with electric field gradients (10 atoms, 8×8×8 k-mesh, spin-polarised): 25 s on 16 vCPUs (Intel Xeon).", "r²SCAN+U single point (10 atoms, 8×8×8 k-mesh, spin-polarised): 30 s on 16 vCPUs (Intel Xeon).", "Together these used 15 vCPU-minutes."]}}